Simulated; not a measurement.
{"formula": "Sc2Ge2O7", "space_group": "Fd-3m", "property": "band gap", "method": {"name": "HSE06, without phonons or spin–orbit coupling, but for the values that name the coupling", "program": "dft"}, "notes": ["HSE06's band edges were sought on its k-mesh, at points where the ground state's bands lie at or near their edges, and where its own levels pointed to a narrower gap. So a place that symmetry doesn't fix is usually taken from those bands, and is only rough.", "Coordinates of k are in the reciprocal axes of the conventional cell."], "structure": {"origin_choice": 2, "cell": {"a": 9.607}, "sites": [["Sc", "16c", 0, 0, 0], ["Ge", "16d", 0.5, 0.5, 0.5], ["O", "8a", 0.125, 0.125, 0.125], ["O", "48f", 0.4181, 0.125, 0.125]], "relaxed_in": "r²SCAN", "starting_structure": "a calculated one from the Materials Project"}, "values": {"band_gap_eV": 5.6, "gap_type": "indirect", "valence_top_at": "near k = (0.67, 0.67, 0)", "conduction_bottom_at": "near k = (0.7, 0, 0)", "least_direct_gap_eV": 5.71, "least_direct_gap_at": "near k = (0.94, 0.06, 0.06)", "band_gap_with_spin_orbit_eV": 5.6}, "ground_state": {"method": "r²SCAN", "program": "dft", "energy_above_hull_meV_per_atom": 0, "band_gap_eV": 4.26, "magnetic_order": "none"}, "notes_on_the_results": {"notes": ["Spin–orbit coupling doesn't change the gap in r²SCAN on this structure, and so is taken not to change HSE06's."], "on_the_method": {"known_error": "In our tests on crystals other than halides to which it gave 4 to 6 eV, HSE06 missed 14 measured band gaps by 0.4 eV on average, nearly always too narrow, and 28 edges of absorption by as much, either way."}}, "run_times": {"this_property": ["HSE06 single point with band energies (22 atoms, 3×3×3 k-mesh, bands at 4 k-points): 27 s on 16 vCPUs (AMD EPYC).", "r²SCAN+SOC single point with band energies (22 atoms, 4×4×4 k-mesh, with a search for the band edges): 2.0 min on 16 vCPUs (Intel Xeon).", "Together these used 39 vCPU-minutes.", "Of these, the runs added for a study of the band edges with spin–orbit coupling used 32 vCPU-minutes."]}}